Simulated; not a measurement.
{"formula": "K2NpPuS4", "space_group": "P2/m", "property": "electric field gradients and quadrupole couplings", "method": {"name": "r²SCAN+rVV10", "program": "dft", "known_error": "In our tests on 74 crystals, none a known magnet or with a U, 83 quadrupole couplings lay typically 10% from the measured ones, but small ones can be far off, and in four salts with nearly degenerate d orbitals Fe's Mössbauer splittings were mostly 1.6 to 3 times too large."}, "notes": ["The gradients are for atoms at rest. Vzz is the tensor's principal value of largest size. A coupling is the size of eQVzz/h, for the isotope's tabulated quadrupole moment Q (Stone, IAEA, INDC(NDS)-0833, 2021). A site's number counts its element's sites in the structure's order.", "Spin–orbit coupling is left out, which can move the gradients at and beside Np and Pu. In our tests it moved some heavy elements' by next to nothing, and Bi's in Bi₂Se₃ by over half.", "The gradients are those of the magnetic state, whose order, uneven filling of the orbitals or slight distortion can give a site a gradient or an asymmetry that the structure's symmetry forbids. Where it makes a site's atoms differ, the largest is given. An NQR line leaves out the hyperfine field of that order, which would split it.", "The remaining notes are on the crystal's structure and ground state.", "A partly filled 5f shell has several states in r²SCAN, and a calculation can end in one that is up to 0.1 eV per atom above the lowest, with another gap and another ranking of the magnetic orders.", "The ground state's moments on neptunium and plutonium are the spins alone, without the orbital moments that spin–orbit coupling brings. The real moments on neptunium and plutonium, and their order, may be quite different, or they may vanish.", "r²SCAN puts the filled 5f levels of neptunium and plutonium too high and the empty ones too low, so the real gap may be much wider than r²SCAN's.", "The ground state's two gaps alone don't show whether spin–orbit coupling has inverted the bands.", "r²SCAN+rVV10 can choose the wrong magnetic order, or give one to a crystal that really has none."], "caution": "The crystal's structure or ground state is in some doubt; see the notes after the results.", "values": {"sites": {"K1": {"Vzz_1e21_V_per_m2": -1.48, "asymmetry": 0.04, "Vzz_axis": "at 48° to its shortest bond (to S)", "isotope": "39K", "quadrupole_coupling_size_MHz": 2.16, "highest_NQR_line_MHz": 1.08}, "K2": {"Vzz_1e21_V_per_m2": -1.48, "asymmetry": 0.02, "Vzz_axis": "at 47° to its shortest bond (to S)", "isotope": "39K", "quadrupole_coupling_size_MHz": 2.16, "highest_NQR_line_MHz": 1.08}, "Np": {"Vzz_1e21_V_per_m2": null}, "Pu": {"Vzz_1e21_V_per_m2": null}, "S1": {"Vzz_1e21_V_per_m2": -0.46, "asymmetry": 0.51, "isotope": "33S", "quadrupole_coupling_size_MHz": 0.766, "highest_NQR_line_MHz": 0.399}, "S2": {"Vzz_1e21_V_per_m2": 0.66, "asymmetry": 0.26, "isotope": "33S", "quadrupole_coupling_size_MHz": 1.11, "highest_NQR_line_MHz": 0.562}}}, "structure": {"cell": {"a": 7.148, "b": 4.157, "c": 7.628, "beta": 108.3}, "sites": [["K", "1a", 0, 0, 0], ["K", "1e", 0.5, 0.5, 0], ["Np", "1f", 0, 0.5, 0.5], ["Pu", "1g", 0.5, 0, 0.5], ["S", "2m", 0.2362, 0, 0.7073], ["S", "2n", 0.2647, 0.5, 0.2934]], "relaxed_in": "r²SCAN+rVV10", "starting_structure": "a calculated one from the Alexandria database"}, "ground_state": {"method": "r²SCAN+rVV10", "program": "dft", "energy_above_hull_meV_per_atom": 0, "magnetic_order": "ferromagnetic", "kind_of_order_is_decided_in_this_method": false}, "notes_on_the_results": {"notes": ["In 10²¹ V/m², Vzz comes out as +14.8 (asymmetry 0.05) at Np and +15.5 (asymmetry 0.17) at Pu. That isn't given as a value, since the f shell may be partly filled, and this calculation can't be relied on for which of its orbitals are filled.", "The remaining notes are on the crystal's structure and ground state.", "The magnetic order is undecided, since the lowest states are too close to rank with confidence."]}, "run_times": {"this_property": ["r²SCAN+rVV10 single point with electric field gradients (8 atoms, 200 k-points, spin-polarised): 3.0 min on 16 vCPUs (Intel Xeon)."]}}